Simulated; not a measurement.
{"formula": "HfRhP", "space_group": "P2_1/m", "property": "orbital make-up of the electronic states", "method": {"name": "r²SCAN, with Löwdin's projections of the states", "program": "our DFT code", "known_error": "In our tests on 61 crystals, our DFT code and VASP agreed within 0.05 eV on a centre and 1 point on a share nine times in ten, but another choice of orbitals often changes a share by 10 to 60% of itself, and typically moves a centre by 0.1 eV, or by 0.3 for an early metal's d and 0.7 for a metal's p."}, "notes": ["Our DFT code projects the states on free atoms' orbitals, made orthogonal by Löwdin's method, and our own script averages over energy, so counts and shares are approximate.", "A shell's centre is the mean energy of the middle 80% of its filled states, over all its element's atoms, and its marks are the means around their 10% and 90% points. Its count includes its share of the bonds, so a formally empty shell has one too.", "Energies are from the Fermi level, and states are counted down to −12 eV, or −17 for Hf 5d and P 3p. A shell may have gaps between its marks, so its centre is a mean and needn't be a level. Weight in a distant band can pull a mark far out, and the centre too.", "Densities of states are of both spins, and are converged to about 5%, except beside narrow peaks and in dips. Those at the Fermi level are averaged over about 0.1 eV, so beside a steep edge they take in its tail.", "The rest of the states lies in shells that aren't named, such as most elements' outer s, or in no orbital, as between the atoms. Most metals' empty p shells aren't projected on, so their neighbours' counts and shares take in part of that weight.", "These states are calculated without spin–orbit coupling, which would split Hf 5d."], "caution": "The crystal's structure or ground state is in some doubt; see the notes after the results.", "values": {"filled_shells": {"Hf 5d": {"electrons_per_atom": 3.1, "centre_eV": -3.58, "lower_mark_eV": null, "upper_mark_eV": -0.9}, "Rh 4d": {"electrons_per_atom": 8.2, "centre_eV": -3.48, "lower_mark_eV": -6.1, "upper_mark_eV": -1.4}, "P 3p": {"electrons_per_atom": 3.6, "centre_eV": -5.39, "lower_mark_eV": -7.4, "upper_mark_eV": -2.0}}, "states_at_the_fermi_level_per_eV_per_atom": 0.25, "mean_states_per_eV_per_atom_in_ranges_from_the_fermi_level": {"−1.5 to 0 eV": 0.44, "−0.3 to 0 eV": 0.22, "0 to 0.3 eV": 0.24, "0 to 1.5 eV": 0.47}, "shares_at_the_fermi_level_percent": {"Hf 5d": 51, "Rh 4d": 31, "P 3p": 10, "the rest": 8}, "states_at_the_fermi_level_per_eV_per_atom_of_its_element": {"Hf 5d": 0.38, "Rh 4d": 0.23, "P 3p": 0.071}}, "structure": {"cell": {"a": 6.437, "b": 3.787, "c": 11.063, "beta": 90.28}, "sites": [["Hf", "2e", 0.0309, 0.25, 0.2103], ["Hf", "2e", 0.5318, 0.25, 0.1196], ["Hf", "2e", 0.6557, 0.25, 0.4208], ["Rh", "2e", 0.0103, 0.25, 0.5929], ["Rh", "2e", 0.1476, 0.25, 0.9575], ["Rh", "2e", 0.6271, 0.25, 0.7066], ["P", "2e", 0.2423, 0.25, 0.4185], ["P", "2e", 0.2642, 0.25, 0.7503], ["P", "2e", 0.7556, 0.25, 0.9159]], "relaxed_in": "r²SCAN", "starting_structure": "a calculated one from the Alexandria database"}, "ground_state": {"method": "r²SCAN", "program": "our DFT code", "energy_above_hull_meV_per_atom": 16, "magnetic_order": "none"}, "notes_on_the_results": {"notes": ["Part of Hf 5d lies far down, among the s bands, which pull its lower mark down to −8.9 eV, so that isn't given as a value.", "Within 1.5 eV of the Fermi level the density of states, per eV and atom and averaged over about 0.1 eV, is highest (0.74) at −1.20 eV. Within 1.5 eV of the Fermi level it is lowest (0.21) at −0.15 eV.", "The remaining notes are on the crystal's structure and ground state.", "The crystal lies 16 meV per atom above another structure of this formula, one built by analogy with a form of ZrRhP, in space group Pnma."]}, "run_times": {"this_property": ["Our DFT code, r²SCAN single point with density of states (18 atoms, 216 k-points, 1,020-point k-mesh for the density of states): 1.9 min on 16 vCPUs (Intel Xeon)."]}}